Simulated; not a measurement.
{"formula": "Bi5S7", "space_group": "C2/m", "property": "relaxed structure and formation energy", "method": {"name": "r²SCAN+rVV10", "program": "dft", "known_error": "On compounds with a large volume per atom in our tests, it missed measured formation enthalpies by 0.06 eV per atom and volumes by 1.7% on average. Its competing phases and elements may have used any of our builds. Put on one zero, their energies agreed within 0.13 meV per atom in nine of ten, but about one magnetic run in fifty ended in another state."}, "notes": ["A learned potential took the relaxation's first steps, and DFT finished it. No distortion of lower symmetry was looked for, except any that an order of spins or orbitals brings, so the crystal may be unstable against one.", "The hull is built from a list of measured and predicted phases of these elements, in the same method. Most of those were relaxed by a learned potential and then loosely by DFT, which in a few left the potential's cell as it was.", "Without spin–orbit coupling, which lowers free atoms of Tl, Pb, Bi and Po, the cohesive energy is too high.", "The states at the Fermi level are averaged over about 0.1 eV.", "A label such as Bi1 counts that element's sites, in the structure's order.", "The formation energy is relative to rhombohedral Bi and orthorhombic S₈.", "Our list of phases has no other structure of this formula, so none was compared."], "structure": {"cell": {"a": 13.099, "b": 4.137, "c": 11.818, "beta": 105.68}, "sites": [["Bi", "2a", 0, 0, 0], ["Bi", "4i", 0.1194, 0, 0.4348], ["Bi", "4i", 0.3113, 0, 0.1769], ["S", "2d", 0, 0.5, 0.5], ["S", "4i", 0.0476, 0, 0.784], ["S", "4i", 0.2695, 0, 0.6454], ["S", "4i", 0.3433, 0, 0.9571]], "relaxed_in": "r²SCAN+rVV10", "before_relaxation": {"source": "a calculated one from the Alexandria database", "space_group": "C2/m", "cell": {"a": 13.399, "b": 4.122, "c": 12.092, "beta": 105.4}, "sites": [["Bi", "2a", 0, 0, 0], ["Bi", "4i", 0.1203, 0, 0.4348], ["Bi", "4i", 0.3131, 0, 0.1721], ["S", "2d", 0, 0.5, 0.5], ["S", "4i", 0.0469, 0, 0.7861], ["S", "4i", 0.2667, 0, 0.6411], ["S", "4i", 0.3436, 0, 0.9561]]}}, "values": {"formation_energy_eV_per_atom": -0.372, "energy_above_hull_meV_per_atom": 69, "cohesive_energy_eV_per_atom": 3.23, "band_gap_eV": 0.0, "states_at_fermi_level_per_eV_per_atom": 0.31, "unenhanced_sommerfeld_coefficient_mJ_per_K2_per_mol_of_atoms": 0.74, "density_g_per_cm3": 6.84, "volume_Å3_per_atom": 25.69, "magnetic_order": "none", "formation_energy_with_spin_orbit_eV_per_atom": -0.277, "band_gap_with_spin_orbit_eV": 0.0, "states_at_fermi_level_with_spin_orbit_per_eV_per_atom": 0.28, "dimensions_of_bonding": 3, "is_polar": false, "nearest_neighbours_Å": {"Bi–S": 2.72}, "neighbours": {"Bi1 and Bi2": "6 S at 2.72 to 2.90 Å [BiS₆ octahedron, angles 81 to 99°]", "Bi3": "7 S at 2.73 to 3.32 Å [1 more S at 3.95 Å]", "S1": "4 Bi at 2.82 Å", "S2": "4 Bi (2 at 2.73, 1 at 2.79 and 1 at 2.90 Å)", "S3": "5 Bi (1 at 2.72, 2 at 2.84 and 2 at 3.32 Å)", "S4": "5 Bi (1 at 2.74, 2 at 2.86 and 2 at 3.03 Å)"}, "shortest_distances_of_other_pairs_Å": {"Bi–Bi": 3.84}, "lowest_mixture_of_other_formulas": [{"formula": "Bi2S3", "space_group": "Pnma", "share_of_atoms": 0.972, "formation_energy_eV_per_atom": -0.454, "structure_is_from": "the Materials Project"}, {"formula": "Bi", "share_of_atoms": 0.028}], "energy_above_that_mixture_meV_per_atom": 69}, "notes_on_the_results": {"notes": ["The values with spin–orbit coupling rest on a further run, with no atom moved. All the others leave it out. In our tests on four compounds of Pb, formation energies lay 0.12 eV per atom below measured enthalpies on average without the coupling, and 0.03 below with it. The coupling's change in the states at the Fermi level is only rough, above all near a band's edge, since its tetrahedra aren't corrected for the bands' curvature.", "Through its 6 S, Bi1 shares edges with 8 Bi, and corners with 6 Bi (Bi–S–Bi 121 to 159°). Through its 6 S, Bi2 shares edges with 6 Bi, and corners with 9 Bi (Bi–S–Bi 108 to 180°). Through its 7 S, Bi3 shares faces with 2 Bi, edges with 6 Bi, and corners with 8 Bi.", "The relaxed crystal is itself among the listed phases, one from Alexandria.", "No moments survive from a start with parallel spins."]}, "run_times": {"relaxation_and_ground_state": ["The learned potential PET-MAD, first guess at the structure, which DFT may not use (12 atoms): 22 s on 4 vCPUs (AMD EPYC).", "r²SCAN+rVV10 single point, 2 runs (12 atoms): 5 s (36 k-points, spin-polarised) and 10 s (400 k-points) on 16 vCPUs (AMD EPYC).", "r²SCAN+rVV10 single point, 2 runs (12 atoms, 120 k-points, light settings): 12 s and 20 s (spin-polarised) on 4 vCPUs (Intel Xeon 6975P-C).", "r²SCAN+rVV10 relaxation (12 atoms, 120 k-points, 14 steps): 87 s on 4 vCPUs (Intel Xeon Platinum 8488C).", "r²SCAN+rVV10 single point with band energies (12 atoms, 150 k-points, bands at 236 k-points): 3 s on one H100 GPU.", "r²SCAN+rVV10 single point with density of states (12 atoms, 80 k-points, 640-point k-mesh for the density of states): 34 s on 4 vCPUs (Intel Xeon 6975P-C).", "r²SCAN+rVV10+SOC single point with density of states (12 atoms, 80 k-points, 640-point k-mesh for the density of states): 50 s on 16 vCPUs (AMD EPYC).", "Together these used 29 vCPU-minutes and 3 s of an H100."]}}